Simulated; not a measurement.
{"formula": "HgZnS2", "space_group": "Pnma", "property": "relaxed structure and formation energy", "method": {"name": "r²SCAN+rVV10", "program": "dft", "known_error": "On layered crystals in our tests, it missed measured formation enthalpies by 0.08 eV per atom and volumes by 1.9% on average. Its competing phases and elements may have used any of our builds. Put on one zero, their energies agreed within 0.13 meV per atom in nine of ten, but about one magnetic run in fifty ended in another state."}, "notes": ["A learned potential took the relaxation's first steps, and DFT finished it. No distortion of lower symmetry was looked for, except any that an order of spins or orbitals brings, so the crystal may be unstable against one.", "The values with spin–orbit coupling rest on a further run, with no atom moved. All the others leave it out.", "The hull is built from a list of measured and predicted phases of these elements, in the same method. Most of those were relaxed by a learned potential and then loosely by DFT, which in a few left the potential's cell as it was.", "A label such as S1 counts that element's sites, in the structure's order.", "The formation energy is relative to solid Hg, hcp Zn and orthorhombic S₈.", "Without spin–orbit coupling, a narrow gap in r²SCAN+rVV10 of a compound of Sb, Te, Hg or Tl can be too wide as well as too narrow."], "structure": {"cell": {"a": 6.487, "b": 3.825, "c": 14.087}, "sites": [["Hg", "4c", 0.1294, 0.25, 0.1201], ["Zn", "4c", 0.3162, 0.25, 0.8454], ["S", "4c", 0.1682, 0.25, 0.692], ["S", "4c", 0.2722, 0.25, 0.431]], "relaxed_in": "r²SCAN+rVV10", "before_relaxation": {"source": "a calculated one from the Alexandria database", "space_group": "Pnma", "cell": {"a": 6.627, "b": 3.908, "c": 14.588}, "sites": [["Hg", "4c", 0.1411, 0.25, 0.1231], ["Zn", "4c", 0.3012, 0.25, 0.8404], ["S", "4c", 0.157, 0.25, 0.6889], ["S", "4c", 0.2857, 0.25, 0.4224]]}}, "values": {"formation_energy_eV_per_atom": -0.526, "energy_above_hull_meV_per_atom": 81, "cohesive_energy_eV_per_atom": 2.67, "band_gap_eV": 1.18, "gap_is_direct": true, "least_direct_gap_eV": 1.18, "density_g_per_cm3": 6.27, "volume_Å3_per_atom": 21.84, "magnetic_order": "none", "formation_energy_with_spin_orbit_eV_per_atom": -0.53, "band_gap_with_spin_orbit_eV": 1.18, "least_direct_gap_with_spin_orbit_eV": 1.18, "dimensions_of_bonding": 2, "is_polar": false, "nearest_neighbours_Å": {"Zn–S": 2.33, "Hg–S": 2.43}, "neighbours": {"Hg": "3 S (1 at 2.43 and 2 at 2.53 Å) [HgS₃, with angles of 98 and 128°]", "Zn": "4 S (2 at 2.33, 1 at 2.34 and 1 at 2.36 Å) [ZnS₄ tetrahedron, angles 101 to 112°]", "S1": "2 Zn at 2.34 and 2.36 Å and 2 Hg at 2.53 Å", "S2": "2 Zn at 2.33 Å and 1 Hg at 2.43 Å"}, "shortest_distances_of_other_pairs_Å": {"Hg–Zn": 3.5, "Hg–Hg": 3.82, "Zn–Zn": 3.82}, "lowest_mixture_of_other_formulas": [{"formula": "HgS", "space_group": "P3_221", "share_of_atoms": 0.5, "formation_energy_eV_per_atom": -0.242, "structure_is_from": "the Materials Project"}, {"formula": "ZnS", "space_group": "F-43m", "share_of_atoms": 0.5, "formation_energy_eV_per_atom": -0.973, "structure_is_from": "the Materials Project"}], "energy_above_that_mixture_meV_per_atom": 81}, "notes_on_the_results": {"notes": ["Through its 3 S, Hg shares corners with 2 Hg (Hg–S–Hg 98°) and 6 Zn. Through its 4 S, Zn shares corners with 6 Hg and 4 Zn (Zn–S–Zn 110 to 127°).", "The strongest bonds, judged by their lengths, form layers, and the shortest contact between those is Hg–S at 3.34 Å.", "Another structure of this formula, one built by analogy in space group P-4m2, lies 44 meV per atom below the crystal. That structure has a formation energy of −0.570 eV per atom and 22.2 Å³ per atom, and is listed with 4 atoms in its primitive cell. On its own mesh of k-points, that structure's gap is 0.9 eV in r²SCAN+rVV10 (a full calculation, which looks between those k-points, may find it up to 1 eV narrower, or closed).", "No moments survive from a start with parallel spins.", "The band gap is direct, at Γ."]}, "run_times": {"relaxation_and_ground_state": ["The learned potential PET-MAD, first guess at the structure, which DFT may not use (16 atoms): 11 s on 4 vCPUs (AMD EPYC).", "r²SCAN+rVV10 single point, 2 runs (16 atoms): 9 s (16 k-points) and 22 s (24 k-points, spin-polarised) on 4 vCPUs (AMD EPYC).", "r²SCAN+rVV10 relaxation, 2 runs (16 atoms): 10 s (112 k-points, 2 steps) and 11 s (24 k-points, 8 steps) on 16 vCPUs (AMD EPYC).", "r²SCAN+rVV10 single point with band energies (16 atoms, 24 k-points, bands at 56 k-points): 11 s on 16 vCPUs (AMD EPYC).", "r²SCAN+rVV10 single point with band energies (16 atoms, 24 k-points, bands at 4 k-points): 12 s on 4 vCPUs (AMD EPYC).", "r²SCAN+rVV10+SOC single point with band energies (16 atoms, 16 k-points, bands at 12 k-points): 12 s on 16 vCPUs (AMD EPYC).", "Together these used 15 vCPU-minutes."]}}